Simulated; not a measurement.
{"formula": "La5Ag2Zn", "space_group": "I4/mcm", "property": "electric field gradients and quadrupole couplings", "method": {"name": "r²SCAN", "program": "dft", "known_error": "In our tests on 74 crystals, none a known magnet or with a U, 83 quadrupole couplings lay typically 10% from the measured ones, but small ones can be far off, and in four salts with nearly degenerate d orbitals Fe's Mössbauer splittings were mostly 1.6 to 3 times too large."}, "notes": ["The gradients are for atoms at rest. Vzz is the tensor's principal value of largest size. A coupling is the size of eQVzz/h, for the isotope's tabulated quadrupole moment Q (Stone, IAEA, INDC(NDS)-0833, 2021). A site's number counts its element's sites in the structure's order.", "The gradients are those of the magnetic state, whose order, uneven filling of the orbitals or slight distortion can give a site a gradient or an asymmetry that the structure's symmetry forbids. Where it makes a site's atoms differ, the largest is given. An NQR line leaves out the hyperfine field of that order, which would split it."], "caution": "Some of these results are doubtful; see the notes after them.", "structure": {"cell": {"a": 8.639, "c": 12.612}, "sites": [["La", "4c", 0, 0, 0], ["La", "16l", 0.1619, 0.6619, 0.1552], ["Ag", "8h", 0.3729, 0.8729, 0], ["Zn", "4a", 0, 0, 0.25]], "relaxed_in": "r²SCAN", "starting_structure": "a guess, made by putting other elements into a known structure and scaling its cell"}, "values": {"sites": {"La1": {"Vzz_1e21_V_per_m2": 2.33, "asymmetry": 0.0, "Vzz_axis": "along c (towards a neighbouring Zn)", "isotope": "139La", "quadrupole_coupling_size_MHz": 11.6, "highest_NQR_line_MHz": 2.49}, "La2": {"Vzz_1e21_V_per_m2": 10.2, "asymmetry": 0.76, "Vzz_axis": "at 43° to its shortest bond (to Ag)", "isotope": "139La", "quadrupole_coupling_size_MHz": 50.6, "highest_NQR_line_MHz": 10.2}, "Ag": {"Vzz_1e21_V_per_m2": -4.78, "asymmetry": 0.18}, "Zn": {"Vzz_1e21_V_per_m2": 4.33, "asymmetry": 0.0, "isotope": "67Zn", "quadrupole_coupling_size_MHz": 12.8, "highest_NQR_line_MHz": 3.83}}}, "ground_state": {"method": "r²SCAN", "program": "dft", "energy_above_hull_meV_per_atom": 36, "magnetic_order": "ferromagnetic", "kind_of_order_is_decided_in_this_method": false}, "notes_on_the_results": {"notes": ["At Ag and Zn, a coarser mesh of k-points may change the gradient by up to a quarter, or by 0.04 × 10²¹ V/m² where it is small.", "The remaining notes are on the crystal's structure and ground state.", "The crystal's relaxation moved far from the starting structure.", "The magnetic order is undecided, since the lowest states are too close to rank with confidence. DFT often gives a metal weak moments that the real one lacks, so this one's may not be real."]}, "run_times": {"this_property": ["r²SCAN single point with electric field gradients, 2 runs (16 atoms, spin-polarised): 56 s (200 k-points) and 69 s (432 k-points) on 16 vCPUs (AMD EPYC)."]}}